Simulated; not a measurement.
{"formula": "SnO", "space_group": "P4/nmm", "property": "point defect", "of": {"defect": "interstitial Cu"}, "method": {"name": "HSE06 supercell at one k-point, with the atoms relaxed from where r²SCAN+rVV10 left them after a search in PBEsol, and corrected for its size, with r²SCAN+rVV10's changes of energy in a larger supercell of 100 atoms", "program": "VASP 6.6.1, with our DFT code for the band gap and the permittivities, and pydefect 0.10.1 for the correction", "known_error": "This sort of defect wasn't checked systematically, but donors' levels deeper than 0.1 eV were 0.3 eV from measured ones on average, and anion vacancies' 0.5 eV; those tests had no larger supercell, no relaxation in the hybrid and no host whose gap r²SCAN closes."}, "notes": ["Charges from +3 to −1 were calculated, in a supercell of 48 atoms whose images lie 9.7 Å apart. There, at one mean-value k-point, away from Γ, VASP relaxed eight defect structures with PBEsol, and then, with r²SCAN+rVV10, the best at each charge that the defect held. A relaxation stops, often at its first step in the second functional, once it is predicted to gain under 4 meV more in the first or 8 meV in the second, and that gain is counted. One that runs out of steps may have up to 50 meV left. The size correction (after Kumagai and Oba) uses a static permittivity of 12 to 22 by axis, from our DFT code's perturbation theory with r²SCAN. That functional gives this crystal next to no gap, so the permittivity is a rough one, from a coarse k-mesh that avoids the points of high symmetry.", "Where Cu has a partly filled d or f shell, its levels are less sure, since its starting structures and spins are r²SCAN's, and a hybrid too can misplace such a shell.", "A shallow level's depth isn't the hybrid's own, since the model takes its mass and permittivity from the study in r²SCAN.", "The values leave out spin–orbit coupling."], "caution": "Some of these results are doubtful; see the notes after them.", "structure": {"origin_choice": 2, "cell": {"a": 3.794, "c": 4.767}, "sites": [["Sn", "2c", 0.25, 0.25, 0.2403], ["O", "2a", 0.75, 0.25, 0]], "relaxed_in": "r²SCAN+rVV10", "starting_structure": "a measured one from the Crystallography Open Database"}, "values": {"host_band_gap_eV": 0.31, "stable_charges": [1, 0], "transition_levels": [{"charges": "+1/0", "above_valence_band_eV": 0.3, "below_conduction_band_eV": 0.01, "kind": "shallow donor"}]}, "ground_state": {"method": "r²SCAN+rVV10", "program": "our DFT code", "energy_above_hull_meV_per_atom": 39, "magnetic_order": "none"}, "notes_on_the_results": {"notes": ["VASP then relaxed the perfect cell and two of the defect's structures in HSE06, on the same lattice but without dispersion forces. The perfect cell's atoms moved by up to 0.01 Å, which gained 0.02 eV, and the defect's structures were given the same moves beforehand. The valence-band top is the perfect cell's highest level, moved by r²SCAN's step from its k-point to the true top. The gap of 0.31 eV is HSE06's by our DFT code on r²SCAN's structure, plus the 0.04 eV by which relaxing widened it at the cell's k-point.", "With r²SCAN+rVV10, VASP also relaxed the states that are stable or nearly so in a larger supercell, of 100 atoms whose images lie 12.3 Å apart, and corrected them likewise. That changed their energies by +0.04 eV at +1. HSE06 wasn't run in that cell, and its energies at those charges are given the same changes.", "As the Fermi level rises through the gap, the defect's charge goes from +1 to 0. (+1/0) is shallow: no deeper state of its electron was found, and a hydrogen-like model with a calculated band mass of 0.28 free-electron masses binds it by roughly 0.011 eV. No negative state was found to be stable in the gap.", "Counting from the valence-band top, the study from r²SCAN+rVV10's energies, in HSE06's gap of 0.27 eV on r²SCAN's structure, has (+1/0) shallow, about 0.011 eV from the conduction-band bottom by a hydrogen-like model.", "At a charge of +1, it has 4 Sn at 2.46 Å and 2 O at 2.84 Å.", "In HSE06 some of the charge is in a band at a charge of 0, so that state is left out.", "The defect's own relaxation in HSE06 gained 0.01 eV at +1.", "These further numbers aren't settled. A state at a charge of 0 isn't counted, since some of the charge is in a band. If it is counted, then by HSE06's own states, at +1 and 0, (+1/0) lies 0.86 eV inside the conduction band. The energy of so spread an electron depends on the cell. At its one k-point, the perfect crystal's lowest empty level lies 1.21 eV above the conduction-band bottom, and the electron gains up to 0.16 eV by exchange with itself.", "With so narrow a gap in r²SCAN the bands are far from parabolic, so the band mass is rough, and so is a shallow level's depth. Only the nearest neighbours are listed, so longer bonds may be left out.", "In r²SCAN+rVV10 the crystal's bands meet or nearly do, so its step to the valence-band top is rough.", "The remaining notes are on the crystal's structure and ground state.", "Only estimates put some other structures of this formula higher, so one may still be lower. They rest partly on a stored DFT result in our DFT code's r²SCAN+rVV10, and partly on structures that a learned potential relaxed, and DFT didn't.", "The ground state's bands, in r²SCAN+rVV10, touch or overlap only slightly, and that functional can close a real gap."]}, "run_times": {"this_property": ["Our DFT code, r²SCAN single point, 2 runs (4 atoms): 3 s (150 k-points) and 3 s (588 k-points) on 4 vCPUs (AMD EPYC).", "Our DFT code, r²SCAN single point with band energies, 3 runs (4 atoms): from 3 s (320 k-points, bands at 12 k-points) to 4 s (320 k-points, bands at 175 k-points) on 4 vCPUs (AMD EPYC), summing to 10 s.", "Our DFT code, r²SCAN single point with band energies (4 atoms, 320 k-points, bands at 899 k-points): 4 s on 16 vCPUs (AMD EPYC).", "Our DFT code, HSE06 single point with band energies (4 atoms, 216 k-points, bands at 1 k-point): 10 s on 16 vCPUs (AMD EPYC).", "Our DFT code, r²SCAN DFPT permittivity and Born charges with their ground state (4 atoms, 108 k-points): 29 s on 4 vCPUs (AMD EPYC).", "Our DFT code, r²SCAN DFPT Γ-point phonons with their ground state (4 atoms, 108 k-points): 23 s on 4 vCPUs (AMD EPYC).", "pydefect, finite-size charge corrections, 10 runs: 2 s each on 4 vCPUs (AMD EPYC), summing to 20 s.", "Its runs, timed or not, include those on the perfect crystal, and the semilocal search for the defect's structures."]}}